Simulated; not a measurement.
{"formula": "MnIr5Al4", "space_group": "P4/mmm", "property": "surface energy and work function", "of": {"face": "(0 0 1)", "terminations": ["half a plane of Al, with Ir at 1.56 Å beneath it as cut", "half a plane of Al, with Ir at 1.41 Å beneath it as cut"]}, "method": {"name": "r²SCAN on a slab", "program": "dft", "known_error": "In our r²SCAN tests on four faces of Fe and Ni, work functions were 0.25 to 1.0 eV too low, and Fe's mean surface energy matched measurement; other magnets' are untested."}, "notes": ["The slab was started in the crystal's magnetic order, and no other was tried at the face.", "The surface stress is rough: in our test on one face of a metal, it went from 0.8 to 1.9 N/m with the mesh and the thickness.", "The moments are sizes, for each element's outermost atoms, however deep those lie. Each is within a sphere whose radius is about 0.4 of its atom's shortest bond, so a change in that bond at the face changes the value by that alone.", "The cut leaves half of one plane on each side, and a face that ends in a whole plane can have very different values.", "The cut breaks 44.4 Ir–Al (2.55 to 2.63 Å), 27.8 Al–Al (3.00 to 3.02 Å), 11.1 Ir–Ir (2.96 Å) and 5.6 Mn–Al (3.00 Å) bonds per nm², for the two new faces together.", "The slab's two sides differ, so its energy and stress are their means, and any pair of numbers is in the order of the terminations.", "The slab is bare and stoichiometric. A learned potential (PET-OMat) chose its cut and starting positions, from which r²SCAN relaxed it, with its middle held. A reconstruction may have been missed, and no other thickness was tried.", "The values leave out spin–orbit coupling.", "The remaining notes are on the crystal's structure and ground state.", "r²SCAN can give a metal moments that are too large, or that the real one lacks, and can choose the wrong order."], "structure": {"cell": {"a": 3.001, "c": 15.058}, "sites": [["Mn", "1a", 0, 0, 0], ["Ir", "1d", 0.5, 0.5, 0.5], ["Ir", "2h", 0.5, 0.5, 0.106], ["Ir", "2h", 0.5, 0.5, 0.3028], ["Al", "2g", 0, 0, 0.1995], ["Al", "2g", 0, 0, 0.4]], "relaxed_in": "r²SCAN", "starting_structure": "a calculated one from the Alexandria database", "slab": {"atoms": 40, "thickness_A": 30.1, "surface_cell": {"a": 4.24, "b": 4.24, "gamma": 90.0}}}, "values": {"mean_surface_energy_J_per_m2": 2.84, "work_function_eV": [4.21, 4.2], "mean_tensile_surface_stress_averaged_over_directions_N_per_m": 3.4, "outer_atoms_move_out_from_slab_middle_A": [{"Al": -0.26}, {"Al": -0.21}], "moment_within_spheres_of_topmost_atoms_μB": [{"Mn": 3.92}, {"Mn": 3.7}], "their_moment_within_spheres_in_the_crystal_μB": [{"Mn": 3.92}, {"Mn": 3.92}]}, "ground_state": {"method": "r²SCAN", "program": "dft", "energy_above_hull_meV_per_atom": 9, "magnetic_order": "antiferromagnetic"}, "notes_on_the_results": {"notes": ["Another cut of this face gives 2.5 J/m², as the mean of its two sides."]}, "run_times": {"this_property": ["The learned potential PET-OMat, first guess at the structure, which DFT may not use (20 atoms): 7 s on 4 vCPUs (Intel Xeon).", "The learned potential PET-OMat, screening and relaxations of candidate slabs, 6 runs: from 12 s (at most 96 atoms) to 2.1 min (at most 125 atoms, 5 faces) on 16 vCPUs, summing to 5.4 min.", "r²SCAN relaxation in a fixed cell, 5 runs (spin-polarised, cell with vacuum): from 55 s (40 atoms, 81 k-points, 5 steps) to 9.6 min (80 atoms, 24 k-points, 5 steps) on 16 vCPUs, summing to 24 min.", "r²SCAN single point, 9 runs (spin-polarised): from 30 s (20 atoms, 972 k-points) to 21 min (80 atoms, 36 k-points, cell with vacuum) on 16 vCPUs, summing to 42 min.", "Together these used 19 vCPU-hours.", "These runs were for 5 cuts of its faces together."]}}